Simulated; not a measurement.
{"material": "Fm-3m ThSe(100) on R-3m Bi(01-12)", "family": "joints between two conductors", "design": {"substrate": "Bi", "film": "ThSe", "fit": 1}, "method": "One abrupt interface between two stoichiometric slabs in vacuum, at 0 K, with the film strained to the substrate. Indices are on the axes of each space group's standard setting. Each crystal was relaxed beforehand in r²SCAN+rVV10 in VASP. The learned potential PET-MAD ranked its faces and endings, and with D3 chose the arrangement, and but for magnetic metals and some other magnets set the film's thinning and inner displacements and each slab's far face, which DFT holds as they are. r²SCAN+rVV10 in our DFT code (PAW, 480 eV, dipole correction) relaxed up to 6 Å on each side of the interface, and the same atoms of each slab alone, for up to three pairs of endings. The values are those of the pair with the highest work of separation less the cost of its two cuts, which is the potential's less what the bare slabs gain in DFT.", "check_against_measurements": {"summary": "The works were compared with published values for 30 pairs. The 6 pairs of solid elements, whose values rest on estimated surface energies, were 0.27 J/m² off (root mean square), but the 24 of a metal on a carbide, nitride or boride, mostly measured as liquid drops and then raised by 28% (the median by which the solid metals' calculated surface energies exceed their liquids' measured surface tensions), were 1.3 J/m² too high on average, and their differences hardly beat predicting none (1.15 against 1.26 J/m²). The work functions of 41 faces, nearly all of elements, were 0.31 eV off, and 0.11 eV too low on average. Works between other compounds, and the distance, are unchecked. About a fifth of the library was added after this comparison: most of its magnets, ordered alloys and semimetals, every crystal of over 24 atoms, and those with Pr, Nd or a noble gas.", "properties": {"work of separation": {"bar": "missed, with an error in a change of 1.18 J/m², against a bar of 0.45 and 1.44 for predicting no change", "least_change_taken_as_resolved": "1.45 J/m²"}, "contact potential": {"bar": "missed, with an error in a change of 0.41 eV, against a bar of 0.30 and 0.82 for predicting no change", "least_change_taken_as_resolved": "0.45 eV"}}}, "warnings": ["So thin a slab of Bi(01-12) tends to pair its four planes into two bilayers, and then lacks the bulk's interior.", "Nothing tests how far the two crystals would react in time, or whether this interface could be grown. Other faces, endings or oxygen contents can give very different values."], "caution": "Some of these results are doubtful; see the notes after them.", "substrate": {"formula": "Bi", "space_group": "R-3m", "lattice_lengths_A": [4.524, 4.524, 12.052], "face": "(01-12)", "cells_in_the_ending": 1, "outer_planes_before_relaxing": "Bi₂, Bi₂ at 3.4 Å", "bare_work_function_eV": 4.03}, "film": {"formula": "ThSe", "space_group": "Fm-3m", "lattice_lengths_A": [5.926, 5.926, 5.926], "face": "(100)", "cells_in_the_ending": 1, "outer_planes_before_relaxing": "ThSe, ThSe at 3.0 Å", "on_the_relaxed_bare_face": "each element's outermost atom lies at a depth of 0.0 Å for Se and 0.7 Å for Th", "note": "The lattice lengths are the unstrained crystal's, and the bare levels the strained film's.", "bare_work_function_eV": 2.76}, "fit": "5 cells of ThSe(100) on 4 of Bi(01-12), with [031] along [2-1-10], in 86.7 Å² and 72 atoms; the film is strained by +2.3% and −3.5% in the plane and +0.5% along its normal", "values": {"work_of_separation_J_per_m2": 0.87, "shortest_distance_across_A": 3.26, "contact_potential_eV": -1.26}, "standard_errors": {}, "definitions": {"work_of_separation_J_per_m2": "The energy to part the interface into two relaxed slabs, with the film still strained.", "shortest_distance_across_A": "The shortest distance between an atom of the substrate and one of the film.", "contact_potential_eV": "The film's work function less the substrate's, on the bare faces that join."}, "search": ["the learned potential PET-MAD, with D3's dispersion, relaxed 32 placings, and has a work of separation of 0.69 J/m² for this one", "Bi ends, before relaxing and in one cell of its face, in Bi₂, Bi₂ at 3.4 Å", "ThSe ends, before relaxing and in one cell of its face, in ThSe, ThSe at 3.0 Å"], "other_endings": [], "bonding": "shortest distance across 3.26 Å (Th–Bi, the film's atom first); contacts within 1.17 times their covalent radii and 0.7 Å of both atoms' shortest: Th–Bi 12.7 per nm² at 3.26–4.07 Å", "structure": {"cell_A": [[9.047, 0.0, 0.0], [0.0, 9.583, 0.0], [0.0, 0.0, 35.84]], "symbols": "Bi Bi Bi Bi Bi Bi Bi Bi Bi Bi Bi Bi Bi Bi Bi Bi Bi Bi Bi Bi Bi Bi Bi Bi Bi Bi Bi Bi Bi Bi Bi Bi Th Se Th Se Th Se Th Se Th Se Th Se Th Se Th Se Th Se Th Se Th Se Th Se Th Se Th Se Th Se Th Se Th Se Th Se Th Se Th Se", "substrate_atoms": 32, "positions_from_the_learned_potential_A": [[9.04, 3.03, 6.85], [2.25, 0.26, 6.91], [2.25, 0.55, 9.96], [9.04, 2.61, 9.93], [4.53, 3.03, 13.29], [2.36, 0.25, 13.29], [2.45, 0.42, 16.39], [9.02, 2.49, 16.36], [9.04, 7.82, 6.85], [2.25, 5.05, 6.91], [2.25, 5.34, 9.96], [9.04, 7.4, 9.93], [4.56, 7.72, 13.35], [2.2, 5.02, 13.28], [2.12, 5.3, 16.35], [0.04, 7.71, 16.51], [4.51, 3.03, 6.85], [6.78, 0.26, 6.91], [6.78, 0.55, 9.96], [4.52, 2.61, 9.93], [0.0, 2.9, 13.25], [6.78, 0.23, 13.39], [6.62, 0.38, 16.55], [4.66, 2.9, 16.36], [4.51, 7.82, 6.85], [6.78, 5.05, 6.91], [6.78, 5.34, 9.96], [4.52, 7.4, 9.93], [0.04, 7.8, 13.37], [6.86, 5.04, 13.36], [6.98, 5.26, 16.51], [4.58, 7.28, 16.48], [3.08, 5.98, 28.35], [3.98, 8.85, 28.99], [3.97, 8.93, 25.88], [3.06, 6.06, 25.48], [3.08, 6.09, 22.49], [4.01, 8.98, 22.75], [4.04, 8.57, 19.71], [3.2, 5.64, 19.57], [4.89, 2.15, 28.35], [5.79, 5.02, 28.99], [5.78, 5.1, 25.88], [4.87, 2.22, 25.48], [4.97, 2.27, 22.54], [5.78, 5.13, 22.81], [5.96, 4.8, 19.8], [4.86, 1.92, 19.63], [8.5, 4.06, 28.35], [0.36, 6.94, 28.99], [0.35, 7.01, 25.88], [8.49, 4.14, 25.48], [8.46, 4.05, 22.52], [0.33, 6.89, 22.81], [0.5, 6.76, 19.79], [8.71, 3.85, 19.58], [1.27, 0.23, 28.35], [2.17, 3.1, 28.99], [2.16, 3.18, 25.88], [1.25, 0.31, 25.48], [1.24, 0.14, 22.52], [2.18, 3.1, 22.6], [2.26, 2.87, 18.72], [1.34, 0.11, 19.59], [6.7, 7.9, 28.35], [7.6, 1.19, 28.99], [7.59, 1.26, 25.88], [6.68, 7.97, 25.48], [6.71, 7.96, 22.45], [7.63, 1.21, 22.81], [7.63, 0.98, 19.79], [6.8, 7.67, 19.51]], "relaxed_positions_A": [[9.04, 3.03, 6.85], [2.25, 0.26, 6.91], [2.25, 0.55, 9.96], [9.04, 2.61, 9.93], [4.5, 3.02, 13.27], [2.3, 0.27, 13.25], [2.52, 0.4, 16.37], [8.99, 2.36, 16.34], [9.04, 7.82, 6.85], [2.25, 5.05, 6.91], [2.25, 5.34, 9.96], [9.04, 7.4, 9.93], [4.5, 7.69, 13.29], [2.17, 5.04, 13.24], [2.06, 5.37, 16.29], [0.13, 7.81, 16.51], [4.51, 3.03, 6.85], [6.78, 0.26, 6.91], [6.78, 0.55, 9.96], [4.52, 2.61, 9.93], [-0.05, 2.91, 13.19], [6.73, 0.24, 13.31], [6.52, 0.44, 16.55], [4.72, 2.99, 16.34], [4.51, 7.82, 6.85], [6.78, 5.05, 6.91], [6.78, 5.34, 9.96], [4.52, 7.4, 9.93], [-0.02, 7.8, 13.27], [6.82, 5.07, 13.34], [7.07, 5.26, 16.54], [4.59, 7.2, 16.48], [3.13, 5.77, 28.34], [4.04, 8.64, 28.98], [4.02, 8.72, 25.87], [3.12, 5.84, 25.47], [3.13, 5.96, 22.53], [4.04, 8.83, 22.74], [4.0, 8.64, 19.62], [3.1, 5.72, 19.59], [4.94, 1.93, 28.34], [5.84, 4.81, 28.98], [5.83, 4.88, 25.87], [4.93, 2.01, 25.47], [5.0, 2.1, 22.57], [5.8, 4.95, 22.8], [5.9, 4.91, 19.73], [4.8, 2.01, 19.64], [8.56, 3.85, 28.34], [0.42, 6.72, 28.98], [0.4, 6.8, 25.87], [8.55, 3.93, 25.47], [8.47, 3.88, 22.56], [0.37, 6.71, 22.82], [0.42, 6.87, 19.76], [8.69, 3.93, 19.63], [1.32, 0.02, 28.34], [2.23, 2.89, 28.98], [2.21, 2.97, 25.87], [1.31, 0.09, 25.47], [1.26, -0.03, 22.54], [2.2, 2.97, 22.68], [2.22, 2.95, 18.61], [1.31, 0.22, 19.62], [6.75, 7.68, 28.34], [7.65, 0.97, 28.98], [7.64, 1.05, 25.87], [6.74, 7.76, 25.47], [6.74, 7.76, 22.5], [7.65, 1.02, 22.8], [7.6, 1.08, 19.74], [6.74, 7.77, 19.51]], "largest_force_eV_per_A": 0.031}, "notes_on_the_results": {"warnings": ["Bi has few states at its Fermi level, which its faces, strain or doping can therefore move, and it's calculated without spin–orbit coupling."]}, "run_times": ["structure search with the learned potential PET-MAD and D3 (72 atoms): 107 s on 16 vCPUs (Intel Xeon).", "r²SCAN+rVV10 relaxation of a slab in our DFT code, 3 runs (32 to 72 atoms): 60 to 278 s each on 16 vCPUs (Intel Xeon).", "r²SCAN+rVV10 single point of a slab in our DFT code (72 atoms): 226 s on 60 vCPUs (Intel Xeon).", "r²SCAN+rVV10 single point of a slab in our DFT code, 2 runs (32 to 40 atoms): 156 to 162 s each on 16 vCPUs (Intel Xeon)."]}